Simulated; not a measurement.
{"formula": "Sr11Ca3", "space_group": "Immm", "property": "orbital make-up of the electronic states", "method": {"name": "r²SCAN, with Löwdin's projections of the states", "program": "our DFT code", "known_error": "In our tests on 61 crystals, our DFT code and VASP agreed within 0.05 eV on a centre and 1 point on a share nine times in ten, but another choice of orbitals often changes a share by 10 to 60% of itself, and typically moves a centre by 0.1 eV, or by 0.3 for an early metal's d and 0.7 for a metal's p."}, "notes": ["Our DFT code projects the states on free atoms' orbitals, made orthogonal by Löwdin's method, and our own script averages over energy, so counts and shares are approximate.", "Densities of states are of both spins, and are converged to about 5%, except beside narrow peaks and in dips. Those at the Fermi level are averaged over about 0.1 eV, so beside a steep edge they take in its tail.", "The rest of the states lies in shells that aren't named, such as most elements' outer s, or in no orbital, as between the atoms. Most metals' empty p shells aren't projected on, so their neighbours' counts and shares take in part of that weight.", "The empty d shells of Sr and Ca are projected on for the shares, and not for the counts.", "The d shells of Sr and Ca are wide enough to take in part of the neighbours' states, so their weight at the Fermi level can be too high."], "caution": "The crystal's structure or ground state is in some doubt; see the notes after the results.", "structure": {"cell": {"a": 4.171, "b": 18.034, "c": 20.462}, "sites": [["Sr", "2a", 0, 0, 0], ["Sr", "4h", 0, 0.2674, 0.5], ["Sr", "8l", 0, 0.1068, 0.3537], ["Sr", "8l", 0, 0.1922, 0.1722], ["Ca", "2d", 0.5, 0, 0.5], ["Ca", "4j", 0.5, 0, 0.1932]], "relaxed_in": "r²SCAN", "starting_structure": "a calculated one from the Alexandria database"}, "values": {"states_at_the_fermi_level_per_eV_per_atom": 0.86, "mean_states_per_eV_per_atom_in_ranges_from_the_fermi_level": {"−1.5 to 0 eV": 0.85, "−0.3 to 0 eV": 0.8, "0 to 0.3 eV": 0.96, "0 to 1.5 eV": 1.45}, "shares_at_the_fermi_level_percent": {"Sr 4d": 70, "Ca 3d": 12, "the rest": 18}, "states_at_the_fermi_level_per_eV_per_atom_of_its_element": {"Sr 4d": 0.76, "Ca 3d": 0.46}}, "ground_state": {"method": "r²SCAN", "program": "our DFT code", "energy_above_hull_meV_per_atom": 64, "magnetic_order": "antiferromagnetic"}, "notes_on_the_results": {"notes": ["This analysis names no shell of its elements.", "Within 1.5 eV of the Fermi level the density of states, per eV and atom and averaged over about 0.1 eV, is highest (1.72) at +0.40 eV. Within 1.5 eV of the Fermi level it is lowest (0.62) at the lower end of that range.", "The remaining notes are on the crystal's structure and ground state.", "DFT often gives a metal weak moments that the real one lacks, so this one's may not be real."]}, "run_times": {"this_property": ["Our DFT code, r²SCAN single point with density of states, 2 runs (14 atoms, 9×9×9 k-mesh, 16×16×16 k-mesh for the density of states, spin-polarised): 56 to 57 min each on 32 vCPUs (Intel Xeon).", "Our DFT code, r²SCAN single point with density of states, with its SCF unconverged (14 atoms, 9×9×9 k-mesh, 16×16×16 k-mesh for the density of states, spin-polarised): 21 min on 16 vCPUs (AMD EPYC).", "Together these used 65 vCPU-hours."]}}